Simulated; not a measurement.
{"formula": "YSF", "space_group": "P4/nmm", "property": "phonon spectrum", "method": {"name": "harmonic phonons by finite displacements in r²SCAN", "program": "The DFT code for the forces and phonopy 4.13 for the interpolation, with our own scripts for the force constants and sums", "known_error": "In our tests of r²SCAN on insulators without moments, the highest optical frequency at Γ, without any longitudinal shift, was typically 1.3% from the measured one (91 crystals) and the entropy at 298 K 1.2% (62), with nine in ten within about 6 and 4%, but one soft polar mode was 30% too low."}, "notes": ["The force constants are from frozen waves at 12 distinct wavevectors, on a superlattice that is at least 13 Å across.", "The LO–TO splitting is from Born charges and ε∞ found by perturbation theory with r²SCAN.", "The optical frequencies at Γ are without the shift of the longitudinal modes.", "The sums over the modes are given whether or not the crystal survives to each temperature, and leave out anharmonicity and thermal expansion.", "An instability between the calculated wavevectors could be missed, as could a weak one to a uniform strain.", "The Debye temperature is that of a Debye spectrum with the same mean frequency, and can lie far from the usual one, which rests on the sound waves.", "The dispersion's lines are in the reciprocal axes of the conventional cell, and run from Γ up to the wave that doubles the primitive cell. A point with * is interpolated, which is least sure for the lowest branches, and can make a real mode imaginary. At ζ = 0 the longitudinal modes have their shift for that direction.", "The remaining notes are on the crystal's structure and ground state.", "The gap in r²SCAN is typically 20 to 30% too narrow, by our tests."], "caution": "The crystal's structure or ground state is in some doubt; see the notes after the results.", "structure": {"origin_choice": 2, "cell": {"a": 3.777, "c": 6.822}, "sites": [["Y", "2c", 0.25, 0.25, 0.227], ["S", "2c", 0.25, 0.25, 0.6457], ["F", "2a", 0.75, 0.25, 0]], "relaxed_in": "r²SCAN", "starting_structure": "a calculated one from the Materials Project"}, "values": {"has_imaginary_modes": false, "highest_frequency_cm-1": 440, "optical_frequencies_at_gamma_cm-1": [113, 113, 202, 202, 210, 211, 226, 226, 268, 268, 273, 287, 331, 331, 367], "highest_longitudinal_frequency_at_gamma_cm-1": 436, "frequencies_at_zone_boundary_cm-1": {"Z": [78, 78, 79, 79, 128, 153, 202, 202, 224, 224, 270, 270, 273, 287, 322, 331, 331, 440], "R": [119, 119, 127, 127, 181, 181, 231, 231, 231, 231, 274, 274, 281, 281, 328, 328, 341, 341], "A": [121, 121, 153, 153, 169, 169, 190, 190, 240, 240, 244, 244, 263, 263, 320, 320, 370, 370], "M": [121, 121, 142, 142, 169, 169, 195, 195, 220, 220, 253, 253, 299, 299, 304, 304, 368, 368], "X": [126, 126, 137, 137, 187, 187, 234, 234, 234, 234, 261, 261, 280, 280, 323, 323, 345, 345]}, "dispersion_cm-1": {"(ζ, 0, 0)": {"ζ = 0": [0, 0, 0, 113, 113, 202, 208, 210, 211, 226, 268, 268, 273, 287, 331, 331, 366, 367], "ζ = 1/8*": [39, 44, 69, 115, 130, 204, 208, 211, 211, 227, 265, 267, 274, 289, 328, 331, 365, 366], "ζ = 1/4": [76, 83, 121, 129, 161, 187, 216, 219, 219, 236, 257, 264, 270, 299, 318, 328, 360, 363], "ζ = 3/8*": [108, 112, 127, 162, 174, 180, 223, 225, 236, 246, 257, 259, 264, 301, 315, 324, 349, 355], "ζ = 1/2": [126, 126, 137, 137, 187, 187, 234, 234, 234, 234, 261, 261, 280, 280, 323, 323, 345, 345]}, "(ζ, ζ, 0)": {"ζ = 0": [0, 0, 0, 113, 113, 202, 208, 210, 211, 226, 268, 268, 273, 287, 331, 331, 366, 367], "ζ = 1/8*": [53, 54, 100, 130, 133, 198, 199, 212, 226, 226, 258, 273, 278, 290, 316, 338, 360, 364], "ζ = 1/4": [93, 96, 160, 162, 162, 178, 191, 219, 222, 237, 239, 266, 289, 291, 307, 343, 348, 352], "ζ = 3/8*": [113, 127, 134, 160, 179, 183, 196, 208, 220, 225, 237, 246, 296, 301, 302, 324, 357, 363], "ζ = 1/2": [121, 121, 142, 142, 169, 169, 195, 195, 220, 220, 253, 253, 299, 299, 304, 304, 368, 368]}, "(0, 0, ζ)": {"ζ = 0": [0, 0, 0, 113, 113, 202, 202, 211, 226, 226, 268, 268, 273, 287, 317, 331, 331, 436], "ζ = 1/8*": [21, 21, 37, 111, 111, 202, 202, 206, 226, 226, 268, 268, 273, 287, 318, 331, 331, 437], "ζ = 1/4*": [42, 42, 73, 104, 104, 192, 202, 202, 225, 225, 269, 269, 273, 287, 320, 331, 331, 438], "ζ = 3/8*": [62, 62, 93, 93, 106, 171, 202, 202, 224, 224, 270, 270, 273, 287, 321, 331, 331, 439], "ζ = 1/2": [78, 78, 79, 79, 128, 153, 202, 202, 224, 224, 270, 270, 273, 287, 322, 331, 331, 440]}}, "density_of_states": {"bin_width_cm-1": 25, "percent_of_modes": [0, 0, 1, 3, 10, 7, 4, 10, 11, 12, 9, 9, 6, 9, 6, 1, 0, 0]}, "mean_frequency_cm-1": 231, "mean_frequency_by_element_cm-1": {"Y": 160, "S": 257, "F": 274}, "debye_temperature_of_the_mean_frequency_K": 442, "widest_gap_cm-1": 0, "zero_point_energy_meV_per_atom": 42.9, "vibrational_free_energy_meV_per_atom": {"50 K": 43, "100 K": 41, "200 K": 29, "298 K": 7, "600 K": -101, "1000 K": -303}, "vibrational_entropy_J_per_K_mol_atoms": {"50 K": 1.2, "100 K": 6.1, "200 K": 17.1, "298 K": 25.5, "600 K": 41.9, "1000 K": 54.4}, "isochoric_heat_capacity_J_per_K_mol_atoms": {"50 K": 3.4, "100 K": 11.4, "200 K": 19.7, "298 K": 22.3, "600 K": 24.2, "1000 K": 24.7}, "isochoric_specific_heat_at_298_K_J_per_g_K": 0.478, "mean_on_site_force_constant_N_per_m": {"Y": 153, "S": 132, "F": 89}, "rms_displacement_along_one_axis_at_298_K_Å": {"Y": 0.071, "S": 0.074, "F": 0.088}, "rms_displacement_along_one_axis_at_0_K_Å": {"Y": 0.037, "S": 0.047, "F": 0.06}, "rms_displacement_by_axis_at_298_K_Å": {"Y": {"c": 0.075, "perpendicular to c": 0.068}, "S": {"c": 0.075, "perpendicular to c": 0.073}, "F": {"c": 0.084, "perpendicular to c": 0.09}}}, "ground_state": {"method": "r²SCAN", "program": "dft", "energy_above_hull_meV_per_atom": 0, "magnetic_order": "none"}, "notes_on_the_results": {"notes": ["The zone's boundary is listed only where a wave doubles the cell. The softest mode there has 76% of its kinetic energy on Y and 16% on F, and moves the atoms mostly perpendicular to c.", "The spectrum has no gap wider than 6 cm⁻¹.", "The remaining notes are on the crystal's structure and ground state.", "Only estimates put some other structures of this formula higher, so one may still be lower. They rest partly on a stored DFT result in the DFT code's r²SCAN, and partly on a structure that a learned potential relaxed, and DFT didn't."]}, "run_times": {"this_property": ["r²SCAN single point, 20 runs: from 6 s (6 atoms, 256 k-points) to 29 s (12 atoms, 128 k-points) on 4 vCPUs (AMD EPYC), summing to 6.8 min.", "r²SCAN single point, 18 runs (24 atoms, 64 k-points): 12 to 22 s each on 16 vCPUs (AMD EPYC), summing to 4.8 min.", "r²SCAN DFPT permittivity and Born charges with their ground state (6 atoms, 150 k-points, further k-points of its own for the field's response): 16 s on 4 vCPUs (AMD EPYC).", "phonopy, phonon spectrum and thermal properties from given force constants (6 atoms): 3 s on 4 vCPUs (AMD EPYC).", "phonopy, phonon density of states from given force constants (6 atoms): 1 s on 4 vCPUs (AMD EPYC).", "phonopy, phonon dispersion from given force constants (6 atoms): 1 s on 4 vCPUs (AMD EPYC).", "Together these used 1.8 vCPU-hours."]}}